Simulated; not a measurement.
{"material": "amorphous SiO₂/largely crystalline HfO₂ with an oxide layer of 75% Ba and 25% Sc", "family": "dipole layers between amorphous silica and largely crystalline hafnia", "design": {"dopant": "Ba", "codopant": "Sc", "share": 25}, "added_cations_1e14_per_cm2": {"Ba": 5.44, "Sc": 1.81}, "method": "Learned potentials made this structure. NEP89 quenched the two films, and PET-MAD relaxed them, and then, with every mass set to 25 u, melted the middle of the stack at 5000 K, held it at 3200 K for 4.5 ps, cooled it to 1400 K in 9 ps and then to 100 K, and relaxed it. r²SCAN at 500 eV (PAW, Γ point, dipole correction) then relaxed it for up to 12 steps, towards 0.12 eV/Å. Atoms tagged 0 stayed where the potentials put them, and those tagged 2 moved as one body. The undoped stacks' and crystalline oxides' values were calculated beforehand in the DFT code, with the same PAW files. A threshold shift is the vacuum step of a blank, which is the same stack with a layer of HfO₂, less this stack's.", "check_against_measurements": "This method missed its check: for six elements, differences between mean shifts were 0.32 V off, where 0.25 was allowed and predicting no change gives 0.44. That supports a large change's direction, and not its size. The other quantities are unchecked. No measured shift was compared for Ba. Measured with Sc alone, in other stacks: −0.05 V for a whole film of its oxide, with fixed charge taken out (Adachi et al., ECS Transactions 11(4), 157, 2007).", "limits": "There is no silicon channel, gate metal or fixed charge, and the layer was put at the interface by hand. The potentials have no explicit long-range electrostatics. PET-MAD's energies favour large dipoles more than r²SCAN's do, so it probably exaggerates differences between layers. The slab's free faces can set its gap. The melt's height is fixed by an assumed volume for each oxide, which the added thickness mostly repeats.", "note": "This is one small glass. Its step scatters from glass to glass by 0.6 to 1.2 V, depending on the layer, so only the mean of many is a prediction. A state's shares are as the DFT code divides it among the atoms, and another division would give other shares.", "zero_of_the_shifts": "The blank only adds HfO₂ to HfO₂, which should shift nothing, yet its vacuum step lies 0.26 ± 0.05 V from that of the stack with no layer, for an unknown cause. So the zero of these shifts is unsure by about that much, and those from the blank were mostly more negative than the measured ones.", "threshold_shift_of_all_cells_V": {"mean": -1.13, "standard_error": 0.088, "cells": 126, "mean_from_the_stack_with_no_layer": -0.873}, "r2SCAN": {"vacuum_step_hafnia_less_silica_eV": -0.007, "slab_gap_eV": 4.213, "highest_filled_state_shares": {"Si": 0.0, "O": 0.95, "Hf": 0.05, "Sc": 0.0, "Ba": 0.0}, "lowest_empty_state_shares": {"Si": 0.17, "O": 0.72, "Hf": 0.01, "Sc": 0.0, "Ba": 0.1}, "threshold_shift_V": -2.298, "largest_force_left_eV_per_angstrom": 0.096, "dopants": {"Ba": {"effective_coordination_number": 5.02, "oxygen_bond_angstrom": 2.665, "share_of_its_oxygens_on_Si": 0.71, "share_of_its_oxygens_on_Hf": 0.42}, "Sc": {"effective_coordination_number": 5.71, "oxygen_bond_angstrom": 2.131, "share_of_its_oxygens_on_Si": 0.36, "share_of_its_oxygens_on_Hf": 0.64}}, "Si_O_Si_bridges": 41, "oxygens_on_one_Si": 14, "O_O_bonds": 0}, "structure_from_the_learned_potentials": {"cell_angstrom": [10.5, 10.5, 29.0], "elements": "Si O Si Si Si O O Si O O Si O O O O O Si O Si O O O O Si O Si Si O O O O Si O O O Si Si Si O O O Si Si Si Si O Si O O O O O O Si O O Si O O O O O O O O O Si O O Si O O Hf Hf O O O O Hf O Hf O O O O O O O Hf O O O O Hf Hf O O O Hf Hf O O Hf Hf O O O Hf O O O O O O O Hf Hf O Hf O O O O O O O O Hf O Hf O Hf Hf O O Hf O Hf O Hf O Hf Hf O O O Sc Ba O Ba Sc O Ba O O Ba Ba O O O Ba", "tags": "00010100000110000111010101100011010000111011011010101100001101001110101121222121112211121121222212212221221122112221221111221112121121122122111111111111111111111", "positions_angstrom": [[4.517, 4.554, 6.021], [3.075, 4.313, 6.714], [4.161, 9.939, 6.038], [8.94, 0.317, 12.594], [8.043, 7.101, 6.104], [4.304, 0.394, 10.064], [4.951, 3.144, 5.364], [3.866, 0.668, 8.519], [1.1, 3.578, 8.381], [8.564, 9.489, 8.47], [5.426, 1.963, 6.381], [8.646, 9.77, 11.365], [4.524, 2.487, 13.769], [9.339, 2.092, 8.109], [1.422, 2.11, 6.274], [8.844, 5.83, 5.507], [1.598, 0.598, 6.854], [5.146, 8.053, 14.372], [3.086, 2.868, 14.465], [5.557, 8.606, 9.931], [9.036, 8.365, 6.166], [8.101, 7.638, 10.174], [6.899, 2.22, 6.947], [1.349, 8.936, 11.069], [2.257, 0.732, 8.333], [6.522, 7.374, 10.447], [9.023, 8.98, 9.977], [7.51, 6.721, 7.601], [4.508, 1.939, 7.735], [8.569, 0.456, 6.212], [2.134, 9.795, 14.459], [1.449, 0.288, 13.389], [5.689, 4.797, 7.128], [6.276, 7.24, 12.051], [2.621, 10.382, 5.819], [6.006, 6.187, 7.9], [9.541, 4.578, 6.223], [8.461, 1.982, 6.728], [4.509, 9.256, 12.163], [5.968, 6.127, 9.526], [9.053, 1.659, 11.692], [9.264, 9.726, 7.002], [4.226, 9.288, 10.561], [1.888, 8.883, 15.805], [1.624, 3.633, 6.828], [1.995, 1.751, 13.829], [9.007, 3.284, 11.736], [5.227, 0.574, 5.566], [10.298, 0.172, 13.535], [0.638, 4.596, 5.963], [2.768, 8.702, 10.205], [5.017, 7.252, 7.179], [7.476, 3.703, 11.814], [4.841, 7.74, 12.835], [9.304, 4.631, 7.856], [4.519, 5.859, 5.03], [5.155, 7.275, 5.553], [0.322, 10.137, 7.047], [7.722, 0.359, 13.627], [2.492, 4.336, 14.139], [6.736, 7.377, 5.169], [1.461, 7.406, 15.407], [4.384, 8.617, 5.131], [4.37, 9.854, 7.678], [0.963, 7.824, 12.097], [1.677, 10.396, 11.822], [9.67, 4.138, 14.614], [8.979, 3.137, 5.706], [0.147, 8.988, 9.926], [10.008, 3.449, 8.741], [3.403, 2.829, 16.089], [9.984, 3.768, 12.961], [3.631, 2.827, 22.45], [1.762, 6.395, 19.801], [8.874, 1.416, 21.965], [3.633, 1.455, 23.924], [1.884, 3.945, 22.148], [2.278, 10.371, 18.867], [0.132, 2.83, 22.445], [7.171, 2.666, 20.289], [5.552, 1.359, 19.766], [0.633, 9.565, 16.64], [5.379, 1.416, 21.964], [3.629, 6.714, 23.895], [3.434, 5.252, 19.667], [7.105, 7.807, 20.212], [7.191, 0.117, 20.059], [1.886, 9.202, 22.136], [5.301, 6.21, 19.832], [1.88, 2.839, 18.365], [7.131, 4.275, 23.969], [0.108, 5.307, 19.927], [3.628, 4.272, 23.97], [0.134, 8.085, 22.416], [5.379, 5.423, 23.534], [8.88, 3.942, 22.153], [1.759, 7.823, 18.403], [3.637, 9.511, 23.954], [8.884, 0.16, 23.542], [0.147, 9.181, 18.662], [5.379, 3.943, 22.158], [0.133, 4.275, 23.963], [7.134, 8.081, 22.42], [3.439, 4.218, 17.713], [0.13, 6.715, 23.888], [5.377, 6.67, 21.942], [5.404, 4.725, 18.291], [8.86, 6.436, 19.759], [5.388, 9.199, 22.139], [1.883, 6.674, 21.938], [6.764, 6.188, 15.782], [8.787, 5.118, 18.139], [7.128, 1.457, 23.926], [0.135, 9.512, 23.954], [0.133, 1.456, 23.915], [8.91, 1.253, 19.805], [3.635, 8.082, 22.418], [7.128, 6.715, 23.897], [5.262, 7.237, 16.22], [3.628, 7.783, 20.325], [6.015, 2.179, 17.996], [8.917, 2.55, 18.231], [8.875, 6.671, 21.939], [7.138, 9.512, 23.959], [7.126, 5.286, 20.063], [0.079, 7.854, 20.305], [8.946, 7.876, 18.289], [1.883, 5.423, 23.527], [1.593, 5.229, 17.685], [7.128, 2.829, 22.451], [0.11, 0.159, 20.013], [7.164, 9.123, 18.617], [8.881, 5.423, 23.529], [0.066, 2.65, 20.299], [5.114, 10.176, 18.704], [5.386, 0.161, 23.543], [1.887, 1.418, 21.963], [7.232, 3.85, 18.569], [8.884, 9.2, 22.137], [1.887, 0.161, 23.54], [10.136, 5.695, 14.623], [1.803, 1.543, 19.846], [3.541, 8.885, 18.624], [3.789, 5.717, 16.336], [3.726, 2.217, 20.259], [0.195, 3.548, 15.77], [1.561, 5.462, 15.624], [9.278, 1.268, 15.953], [3.844, 6.565, 12.534], [5.098, 0.575, 15.976], [0.065, 3.921, 18.381], [8.857, 10.339, 18.195], [6.01, 1.472, 11.976], [5.23, 7.521, 18.304], [9.817, 3.698, 10.328], [8.866, 7.644, 15.579], [6.08, 4.754, 13.795], [6.625, 8.964, 16.667], [3.393, 8.944, 16.544], [8.198, 3.568, 14.889], [1.6, 5.513, 12.009]]}, "structure_after_r2SCAN": {"cell_angstrom": [10.5, 10.5, 29.0], "elements": "Si O Si Si Si O O Si O O Si O O O O O Si O Si O O O O Si O Si Si O O O O Si O O O Si Si Si O O O Si Si Si Si O Si O O O O O O Si O O Si O O O O O O O O O Si O O Si O O Hf Hf O O O O Hf O Hf O O O O O O O Hf O O O O Hf Hf O O O Hf Hf O O Hf Hf O O O Hf O O O O O O O Hf Hf O Hf O O O O O O O O Hf O Hf O Hf Hf O O Hf O Hf O Hf O Hf Hf O O O Sc Ba O Ba Sc O Ba O O Ba Ba O O O Ba", "tags": "00010100000110000111010101100011010000111011011010101100001101001110101121222121112211121121222212212221221122112221221111221112121121122122111111111111111111111", "positions_angstrom": [[4.517, 4.554, 6.021], [3.075, 4.313, 6.714], [4.161, 9.939, 6.038], [8.953, 0.188, 12.476], [8.043, 7.101, 6.104], [4.315, 0.34, 10.038], [4.951, 3.144, 5.364], [3.866, 0.668, 8.519], [1.1, 3.578, 8.381], [8.564, 9.489, 8.47], [5.426, 1.963, 6.381], [8.712, 9.624, 11.275], [4.458, 2.371, 13.523], [9.339, 2.092, 8.109], [1.422, 2.11, 6.274], [8.844, 5.83, 5.507], [1.598, 0.598, 6.854], [4.914, 7.778, 14.197], [3.025, 2.712, 14.239], [5.652, 8.591, 9.858], [9.036, 8.365, 6.166], [8.158, 7.51, 10.095], [6.899, 2.22, 6.947], [1.409, 8.786, 10.873], [2.257, 0.732, 8.333], [6.572, 7.329, 10.401], [9.073, 8.853, 9.9], [7.51, 6.721, 7.601], [4.508, 1.939, 7.735], [8.569, 0.456, 6.212], [2.149, 9.666, 14.271], [1.447, 0.136, 13.194], [5.689, 4.797, 7.128], [6.324, 7.208, 11.997], [2.621, 10.382, 5.819], [6.006, 6.187, 7.9], [9.541, 4.578, 6.223], [8.461, 1.982, 6.728], [4.442, 9.097, 12.042], [5.964, 6.084, 9.51], [9.03, 1.542, 11.583], [9.264, 9.726, 7.002], [4.256, 9.2, 10.438], [1.826, 8.639, 15.525], [1.624, 3.633, 6.828], [1.952, 1.616, 13.572], [8.99, 3.169, 11.682], [5.227, 0.574, 5.566], [10.308, 0.017, 13.379], [0.638, 4.596, 5.963], [2.823, 8.621, 9.984], [5.017, 7.252, 7.179], [7.462, 3.595, 11.666], [4.777, 7.557, 12.638], [9.304, 4.631, 7.856], [4.519, 5.859, 5.03], [5.155, 7.275, 5.553], [0.322, 10.137, 7.047], [7.725, 0.184, 13.492], [2.404, 4.175, 13.946], [6.736, 7.377, 5.169], [1.484, 7.184, 14.998], [4.384, 8.617, 5.131], [4.37, 9.854, 7.678], [1.053, 7.661, 11.891], [1.665, 10.25, 11.625], [9.549, 3.943, 14.564], [8.979, 3.137, 5.706], [0.185, 8.818, 9.754], [10.008, 3.449, 8.741], [3.307, 2.596, 15.85], [9.939, 3.627, 12.916], [3.496, 2.48, 22.181], [1.632, 6.073, 19.522], [8.739, 1.069, 21.695], [3.498, 1.107, 23.655], [1.749, 3.598, 21.878], [2.14, 10.081, 18.589], [-0.003, 2.483, 22.176], [7.036, 2.34, 20.02], [5.414, 1.057, 19.512], [0.528, 9.242, 16.35], [5.245, 1.069, 21.695], [3.494, 6.367, 23.626], [3.33, 4.94, 19.432], [6.965, 7.475, 19.951], [7.059, -0.202, 19.784], [1.751, 8.854, 21.867], [5.194, 5.909, 19.586], [1.77, 2.546, 18.106], [6.997, 3.928, 23.699], [-0.024, 4.986, 19.663], [3.493, 3.925, 23.701], [-0.0, 7.738, 22.147], [5.245, 5.076, 23.265], [8.745, 3.595, 21.884], [1.634, 7.522, 18.13], [3.502, 9.164, 23.685], [8.749, -0.187, 23.273], [0.01, 8.859, 18.393], [5.244, 3.595, 21.889], [-0.001, 3.928, 23.694], [6.999, 7.734, 22.151], [3.339, 3.932, 17.511], [-0.004, 6.367, 23.619], [5.242, 6.322, 21.673], [5.304, 4.47, 18.016], [8.734, 6.114, 19.493], [5.254, 8.852, 21.87], [1.749, 6.327, 21.669], [6.649, 5.985, 15.545], [8.653, 4.812, 17.882], [6.994, 1.11, 23.656], [0.001, 9.165, 23.685], [-0.002, 1.109, 23.646], [8.781, 0.932, 19.542], [3.501, 7.735, 22.148], [6.994, 6.368, 23.627], [5.12, 6.974, 16.028], [3.488, 7.459, 20.06], [5.84, 1.903, 17.737], [8.778, 2.243, 17.978], [8.741, 6.324, 21.67], [7.003, 9.164, 23.69], [7.005, 4.958, 19.821], [-0.052, 7.529, 20.023], [8.799, 7.572, 18.025], [1.748, 5.076, 23.258], [1.496, 4.966, 17.496], [6.994, 2.481, 22.182], [-0.021, -0.165, 19.737], [7.014, 8.815, 18.374], [8.746, 5.075, 23.26], [-0.07, 2.32, 20.02], [4.96, 9.891, 18.465], [5.252, -0.187, 23.274], [1.752, 1.071, 21.693], [7.104, 3.55, 18.316], [8.749, 8.852, 21.868], [1.752, -0.187, 23.271], [9.969, 5.504, 14.616], [1.668, 1.239, 19.581], [3.396, 8.594, 18.392], [3.653, 5.461, 16.147], [3.593, 1.912, 19.994], [0.074, 3.313, 15.686], [1.487, 5.285, 15.463], [9.198, 0.999, 15.767], [3.906, 6.351, 12.131], [4.922, 0.314, 15.779], [-0.062, 3.621, 18.09], [8.73, 10.03, 17.915], [6.054, 1.365, 11.871], [5.129, 7.265, 18.08], [9.838, 3.653, 10.319], [8.697, 7.528, 15.31], [6.005, 4.588, 13.61], [6.474, 8.719, 16.414], [3.293, 8.664, 16.322], [8.082, 3.321, 14.739], [1.591, 5.327, 11.838]]}, "run_times": ["melt and quench of 2 cells with the learned potential PET-MAD, 64 runs (161 atoms): 2,143 to 4,355 s each on 4 vCPUs (AMD EPYC, Intel Xeon).", "r²SCAN relaxation, 127 runs (161 atoms): 105 to 1,159 s each on 16 vCPUs (AMD EPYC, Intel Xeon).", "HSE06 single point, 4 runs (161 atoms): 403 to 1,160 s each on 16 vCPUs (AMD EPYC, Intel Xeon)."]}